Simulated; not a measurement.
{"formula": "Cs5BaTaP4", "space_group": "Cc", "property": "electric field gradients and quadrupole couplings", "method": {"name": "r²SCAN+rVV10", "program": "dft", "known_error": "In our tests on 74 crystals, 83 quadrupole couplings of various elements lay typically 10% from the measured ones, and within 25% four times in five, though small ones can be far off."}, "notes": ["The gradients are for atoms at rest. Vzz is the tensor's principal value of largest size. A coupling is the size of eQVzz/h, for the isotope's tabulated quadrupole moment Q (Stone, IAEA, INDC(NDS)-0833, 2021). A site's number counts its element's sites in the structure's order.", "Spin–orbit coupling is left out, which can move the gradients at and beside Ta. In our tests it moved some heavy elements' by next to nothing, and Bi's in Bi₂Se₃ by over half."], "caution": "Some of these results are doubtful; see the notes after them.", "structure": {"cell": {"a": 10.712, "b": 18.847, "c": 8.224, "beta": 94.66}, "sites": [["Cs", "4a", 0, 0.0309, 0], ["Cs", "4a", 0.0081, 0.3643, 0.3086], ["Cs", "4a", 0.2283, 0.429, 0.758], ["Cs", "4a", 0.2961, 0.0676, 0.3458], ["Cs", "4a", 0.3021, 0.2685, 0.4954], ["Ba", "4a", 0.201, 0.2341, 1.0056], ["Ta", "4a", 0.0045, 0.1714, 0.5978], ["P", "4a", -0.0023, 0.2913, 0.6995], ["P", "4a", 0.0221, 0.1739, 0.3083], ["P", "4a", 0.1854, 0.1128, 0.7262], ["P", "4a", 0.3126, 0.3867, 0.1546]], "relaxed_in": "r²SCAN+rVV10", "starting_structure": "a calculated one from the Open Quantum Materials Database"}, "values": {"sites": {"Cs1": {"Vzz_1e21_V_per_m2": -15.0, "asymmetry": 0.19, "isotope": "133Cs", "quadrupole_coupling_size_MHz": 1.24, "highest_NQR_line_MHz": 0.265}, "Cs2": {"Vzz_1e21_V_per_m2": -11.2, "asymmetry": 0.9, "isotope": "133Cs", "quadrupole_coupling_size_MHz": 0.925, "highest_NQR_line_MHz": 0.181}, "Cs3": {"Vzz_1e21_V_per_m2": 9.11, "asymmetry": 0.98, "isotope": "133Cs", "quadrupole_coupling_size_MHz": 0.756, "highest_NQR_line_MHz": 0.145}, "Cs4": {"Vzz_1e21_V_per_m2": 8.25, "asymmetry": 0.34, "isotope": "133Cs", "quadrupole_coupling_size_MHz": 0.684, "highest_NQR_line_MHz": 0.145}, "Cs5": {"Vzz_1e21_V_per_m2": 12.7, "asymmetry": 0.95, "isotope": "133Cs", "quadrupole_coupling_size_MHz": 1.05, "highest_NQR_line_MHz": 0.204}, "Ba": {"Vzz_1e21_V_per_m2": -13.4, "asymmetry": 0.48, "Vzz_axis": "at 30° to its shortest bond (to P)", "isotope": "137Ba", "quadrupole_coupling_size_MHz": 76.2, "highest_NQR_line_MHz": 39.5}, "Ta": {"Vzz_1e21_V_per_m2": -3.86, "asymmetry": 0.84, "isotope": "181Ta", "quadrupole_coupling_size_MHz": 296, "highest_NQR_line_MHz": 58.6}, "P1": {"Vzz_1e21_V_per_m2": -2.49, "asymmetry": 0.48}, "P2": {"Vzz_1e21_V_per_m2": -3.54, "asymmetry": 0.34}, "P3": {"Vzz_1e21_V_per_m2": -2.49, "asymmetry": 0.11}, "P4": {"Vzz_1e21_V_per_m2": -2.27, "asymmetry": 0.43}}}, "ground_state": {"method": "r²SCAN+rVV10", "program": "dft", "energy_above_hull_meV_per_atom": 0, "magnetic_order": "none"}, "notes_on_the_results": {"notes": ["Where the asymmetry is near 1, Vzz's sign and axis say little.", "The remaining notes are on the crystal's structure and ground state.", "At its size, the gap in r²SCAN+rVV10 is typically 20 to 40% too narrow, by our tests, and can be under half the real one."]}, "run_times": {"this_property": ["r²SCAN+rVV10 single point with electric field gradients (22 atoms, 48 k-points): 49 s on 16 vCPUs (Intel Xeon)."]}}